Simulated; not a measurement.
{"formula": "BaSi2P2", "space_group": "P4_2mc", "property": "doping limits", "method": {"name": "r²SCAN supercells of the charged native defects, at one k-point, corrected for their size, and set against HSE06's band edges", "program": "VASP 6.6.1, with our DFT code for the band edges and the permittivity, and pydefect 0.10.1 for the correction", "known_error": "Where two crystals' limits differed by 0.75 eV or more, the one with the lower value had reached the higher measured carrier density in 26 of 26 p-type pairs, mostly against three oxides, and 36 of 47 n-type ones, and in wide gaps the limits can be too hopeful by 0.7 eV or more."}, "notes": ["The limits are from vacancies of Ba, Si and P; interstitial Ba, Si and P; the antisites Ba on Si, Ba on P, Si on Ba, Si on P, P on Ba and P on Si. Net charges are in brackets, with any spin. The elements' usual charges are no guide here, so each is taken with its electrons paired at growing charges of both signs, up to one that is too great for it, and beyond 4 only as far as its ions' full charges lead. One that involves only Ba keeps its usual charge, though. Unpaired electrons are tried where one of those states has a level for them. A listed state needn't be the defect's stable one anywhere in the gap, and at a high charge may include carriers that the host traps beside it. A defect that rebuilds its bonds in a way that wasn't calculated may cost less, which would make a limit too hopeful. The supercell has 60 atoms, and its images lie 10.6 Å apart. There, at one mean-value k-point, away from Γ, VASP relaxed 195 defect structures with PBEsol, and then, with r²SCAN, each defect's best at each charge that it held. A relaxation stops, often at its first step in the second functional, once it is predicted to gain under 4 meV more in the first or 8 meV in the second, and that gain is counted. One that runs out of steps may have up to 50 meV left. The size correction (after Kumagai and Oba) uses a static permittivity of 14.7 to 16.7 by axis.", "A limit is the Fermi level at which the first of these native defects costs nothing, and says nothing of whether a dopant dissolves or is shallow."], "structure": {"cell": {"a": 7.509, "c": 8.347}, "sites": [["Ba", "2a", 0, 0, 0], ["Ba", "2c", 0, 0.5, 0.0302], ["Si", "4e", 0.1671, 0.5, 0.6136], ["Si", "4e", 0.3347, 0.5, 0.3704], ["P", "8f", 0.2382, 0.257, 0.7578]], "relaxed_in": "r²SCAN", "starting_structure": "a guess, made by putting other elements into another crystal's structure, and relaxing or resizing it with learned potentials"}, "values": {"host_band_gap_eV": 1.34, "p_type_limit_above_valence_band_eV": -0.52, "n_type_limit_below_conduction_band_eV": 0.06, "growth_for_these_limits": "the best for each doping"}, "ground_state": {"method": "r²SCAN", "program": "our DFT code", "energy_above_hull_meV_per_atom": 0, "magnetic_order": "none"}, "notes_on_the_results": {"notes": ["Aligned by the mean electrostatic potential, HSE06's valence-band top lies 0.26 eV below r²SCAN's, and its conduction-band bottom 0.20 eV above r²SCAN's, whose gap is 0.87 eV with the supercell's settings. The chemical potentials are bounded by the crystal's competing phases, calculated in our DFT code with r²SCAN at 0 K. Any lower form of its own formula is ignored.", "p-type limit: −0.52 eV, counted from the valence-band top into the gap, and so inside the band. Only with the Fermi level there would P on Si (+) cost nothing. This is in the growth that favours p-type doping most, with chemical potentials, counted from the elements at 0 K, of −2.00 eV for Ba, 0.00 eV for Si and −0.77 eV for P, in equilibrium with elemental Si and solid Ba₃Si₂P₄ (structure by analogy). The limit depends on how stable solid Ba₃Si₂P₄ really is, for which only a predicted structure was used.", "In that growth, with the Fermi level at the valence-band top, the formation energies, in the order in which the donors would pin it, are 0.52 eV for P on Si (+), 1.82 eV for the P vacancy (3+), 3.33 eV for Ba on P (5+), 3.06 eV for Ba on P (4+, spin 1/2), 1.57 eV for the P vacancy (2+, spin 1/2), 3.16 eV for interstitial Si (4+), 2.58 eV for the Si vacancy (3+, spin 1/2), 2.59 eV for interstitial Si (3+, spin 1/2), 3.50 eV for the Si vacancy (4+), 4.49 eV for Ba on Si (5+, spin 1/2), 3.66 eV for Ba on Si (4+), 1.88 eV for the Si vacancy (2+), 2.95 eV for Ba on P (3+), 2.12 eV for interstitial Si (2+), 3.25 eV for interstitial P (3+), 3.41 eV for Ba on Si (3+, spin 1/2), 1.31 eV for the P vacancy (+), 2.73 eV for interstitial P (2+, spin 1/2), 3.30 eV for Ba on P (2+, spin 1/2), 3.37 eV for Si on Ba (2+), 3.37 eV for interstitial Ba (2+), 3.55 eV for Ba on Si (2+, spin 1), 1.97 eV for the Si vacancy (+, spin 1/2), 2.19 eV for Si on P (+), 2.31 eV for interstitial P (+), 2.40 eV for interstitial Si (+, spin 1/2), 3.02 eV for Ba on Si (+, spin 1/2), 3.29 eV for Si on Ba (+, spin 1/2), 3.73 eV for Ba on P (+) and 3.83 eV for P on Ba (+). Where a defect costs more at a greater charge, by these energies it never takes that charge with the Fermi level in the gap. P on Si (+) has 2 P at 2.19 Å and 2 Si at 2.39 to 2.48 Å, where Si had 2 P at 2.26 Å and 2 Si at 2.39 to 2.48 Å.", "n-type limit: 0.06 eV, counted from the conduction-band bottom into the gap. With the Fermi level there, the Ba vacancy (2−) costs nothing. By HSE06's edges that is too near the edge to tell whether n-type doping is hindered. This is in the same growth. The limit depends on how stable solid Ba₃Si₂P₄ really is, for which only a predicted structure was used.", "In that growth, with the Fermi level at the conduction-band bottom, the formation energies, in the order in which the acceptors would pin it, are −0.11 eV for the Ba vacancy (2−), 0.23 eV for interstitial P (−), 0.71 eV for Si on P (−), 2.85 eV for the Si vacancy (4−), 1.51 eV for interstitial Si (2−), 2.30 eV for the Si vacancy (3−, spin 1/2), 2.42 eV for P on Ba (3−), 1.88 eV for Si on Ba (2−), 2.08 eV for the Si vacancy (2−), 2.10 eV for Ba on Si (2−), 2.23 eV for P on Ba (2−, spin 1/2), 1.40 eV for the P vacancy (−), 1.68 eV for P on Si (−), 1.75 eV for interstitial Si (−, spin 1/2), 1.88 eV for P on Ba (−), 1.99 eV for Si on Ba (−, spin 1/2), 2.52 eV for Ba on Si (−, spin 1/2) and 5.65 eV for Ba on P (−). Where a defect costs more at a greater charge, by these energies it never takes that charge with the Fermi level in the gap. Around the Ba vacancy (2−), its 8 nearest P (at first 3.32 to 3.40 Å away) move about 0.05 Å outwards, and its 2 nearest Ba (at first 3.76 Å away) move about 0.35 Å inwards.", "Si on Ba (4+), Si on Ba (3+), Si on P (3+), Si on P (2+), P on Ba (3+), P on Ba (2+), P on Si (3+) and P on Si (2+) are left out, since each doesn't hold that charge here, and takes electrons from the valence band or from distant atoms. The Si vacancy (−), the P vacancy (3−), the P vacancy (2−), interstitial Si (4−), interstitial Si (3−), interstitial P (3−), interstitial P (2−), Ba on Si (4−), Ba on Si (3−), Ba on P (3−), Ba on P (2−), Si on Ba (4−), Si on Ba (3−), Si on P (3−), Si on P (2−), P on Ba (5−), P on Ba (4−), P on Si (3−) and P on Si (2−) are left out, since each doesn't hold that charge here, and gives electrons to the conduction band or to distant atoms. Whether a defect holds a charge was tested only in PBEsol or r²SCAN, so a state that is left out might be held with the Fermi level between r²SCAN's band edge and HSE06's. Both limits lie beyond r²SCAN's own band edges, so such a state could pin the Fermi level sooner. A hole or an electron in a wide orbital that is made of a band's own states is taken to move with that band's edge from r²SCAN to HSE06. The formation energies above include that change, which is 0.26 eV for the Si vacancy (3+, spin 1/2), 0.53 eV for interstitial P (+), 0.26 eV for Ba on Si (2+, spin 1), 0.26 eV for Ba on Si (5+, spin 1/2), 0.53 eV for Si on P (+), 0.53 eV for P on Ba (+), 0.40 eV for the Si vacancy (4−) and 0.40 eV for Ba on P (−).", "The remaining notes are on the crystal's structure and ground state.", "At its size, the gap in r²SCAN is typically 20 to 40% too narrow, by our tests, and can be under half the real one."]}, "run_times": {"this_property": ["Our DFT code, r²SCAN single point (20 atoms, 3×3×3 k-mesh): 17 s on 4 vCPUs (Intel Xeon).", "Our DFT code, HSE06 single point with band energies (20 atoms, 32 k-points, bands at 2 k-points): 4.5 min on 16 vCPUs (Intel Xeon).", "Our DFT code, r²SCAN single point with band energies (20 atoms, 54 k-points, bands at 4 k-points): 25 s on 4 vCPUs (Intel Xeon).", "Our DFT code, r²SCAN DFPT Γ-point phonons, permittivity and Born charges with their ground state (20 atoms, 48 k-points, further k-points of its own for the field's response): 1.7 min on 16 vCPUs (AMD EPYC).", "pydefect, finite-size charge corrections, 247 runs: 1 to 4 s each on 4 vCPUs, summing to 9.6 min.", "Its runs, timed or not, include those on the perfect crystal, and any on an element, but not those behind its hull of competing phases."]}}